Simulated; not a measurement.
{"material": "amorphous HfO₂", "defect": "S in place of O", "method": "These results are calculated by density functional theory, in the hybrid HSE06 unless a key names another functional. The film is modelled by 6 periodic cells, with no surface, which were chosen from 12 for a low energy and a wide gap. First the learned potential PET-MAD-S 1.6 quenched them from the melt at about 70 K/ps, with springs to keep hot anions from pairing. r²SCAN then aged each by keeping whichever of over 100 local disturbances lowered it, and r²SCAN+rVV10 relaxed it to zero stress. Plain r²SCAN then relaxed its atoms once more. Each site is a random O atom of a cell. The film only relaxes about the defect, and isn't melted or annealed with it, so an impurity that was there during growth may be bonded otherwise. Our plane-wave PAW DFT code relaxed each charge at fixed volume and spin, first in r²SCAN (500 eV) from distorted starts and from the neighbouring charges' structures, and then in HSE06 (450 eV) from the best of those, at Γ. Spin–orbit coupling and zero-point motion are left out. Charged cells have Kumagai and Oba's correction, and vertical levels that of Gake et al., both in our own code, with the film's dielectric constants from perturbation theory in r²SCAN, at Γ in one to three of its cells.", "known_error": "In our tests, mostly on vacancies, H and main-group guests in oxides and nitrides, a site's thermodynamic level in HSE06 moved by 0.05 eV in VASP at the same structures (root mean square), by 0.2 in a cell four times as large, and by 0.2 with 60% more starts, which moved a mean of six sites by 0.1. Most hardly moved, and a few by 1 eV or more. Those starts moved HSE06's vertical levels by 0.4 eV, and formation energies in both HSE06 and r²SCAN by 0.2, apart from two sites in Si₃N₄. Where we compared them, HSE06's gaps of such cells lay from about 1.5 eV under measured ones (SiO₂ and AlN) to about 1 over (Nb₂O₅), so whether a level near an edge is in a real film's gap isn't settled.", "check_against_measurements": "In HSE06, eleven vertical levels in amorphous oxides were 0.9 eV from measured absorption, photoemission and detrapping energies (root mean square), which misses our bar of 0.6, though an absorption also has the attraction that these leave out. The error in a change was 1.2 eV, against 2.1 for predicting none. HSE06's thermodynamic levels in two silicate glasses failed against redox potentials in melts: under 80% of pairs were in order, and changes were worse than predicting none. A melt compensates each charge and these cells don't, and the errors follow the defect's charge, by about 1 eV for each unit.", "definitions": "A level is the Fermi level at which two relaxed charges are equal in energy, whatever barrier lies between them. A vertical level keeps the atoms of its first charge, and has no attraction between electron and hole. Each method's edges are its own highest filled and lowest empty levels of the same cell with nothing added. They can be tail states, and they and the film's own traps can lie on the miscoordinated atoms that a fast quench leaves. U is the level at which a charge gains an electron less that at which it loses one. It is given only at sites where every carrier is on or beside the defect, so its mean needn't be the difference of the mean levels. A carrier counts as spread if under about half of it lies in a sphere of 15 atoms' volume. So small a cell can't hold a shallow, hydrogen-like state. A state with no unpaired electron is spin-restricted. Each method has its own state of each charge, which is the lowest that it found, except that one with a spread carrier has to be 0.7 eV lower to count, and one with a carrier trapped elsewhere 0.5 eV. Charges that weren't tried can be lower, as the film itself can trap further carriers. A bond is any contact within 0.45 Å of the covalent radii's sum that no third atom bridges at over 80°. Formation energies have the Fermi level at the method's own valence edge, and exchange atoms with orthorhombic S₈ and O₂ molecules. They leave out what the glass itself gained, where undoing the defect shows a gain. An atom's spin or share is that in its Voronoi cell.", "charges_tried": ["+2", "+1", "0", "−1"], "site": "6 of 6", "place_angstrom": [6.09, 5.48, 1.71], "bonds_of_the_O_that_was_there_in_r2scan": "Hf at 2.07, Hf at 2.07, Hf at 2.15 Å", "the_host_cells_atoms_by_number_of_bonds_in_r2scan": {"Hf": {"5": 1, "6": 12, "7": 19, "8": 4}, "O": {"2": 3, "3": 42, "4": 25, "5": 2}}, "structure_before_relaxing_made_from_the_r2scan_host": {"lattice_angstrom": [[11.318, 0.218, -0.187], [0.216, 10.967, -0.018], [-0.187, -0.018, 10.689]], "positions_angstrom": {"Hf1": [10.1, 7.27, 6.88], "Hf2": [10.08, 7.34, -0.16], "Hf3": [4.22, 4.71, 1.27], "Hf4": [3.18, 8.56, 7.41], "Hf5": [4.3, 5.72, 5.97], "Hf6": [0.74, 1.91, 9.26], "Hf7": [3.31, 7.65, 10.53], "Hf8": [9.92, 6.94, 3.65], "Hf9": [4.31, 1.42, 3.61], "Hf10": [8.03, 4.73, 6.18], "Hf11": [7.99, 10.23, 10.1], "Hf12": [1.18, 5.61, 9.34], "Hf13": [7.8, 1.91, 4.42], "Hf14": [5.63, 3.45, 8.88], "Hf15": [8.94, 9.8, 5.06], "Hf16": [10.22, 3.78, 3.94], "Hf17": [-0.33, 9.79, 8.67], "Hf18": [8.78, 4.35, 9.51], "Hf19": [6.71, 10.39, 2.45], "Hf20": [6.57, 7.14, 8.35], "Hf21": [2.04, 3.28, 3.38], "Hf22": [1.45, 6.5, 2.17], "Hf23": [1.15, 5.49, 5.66], "Hf24": [7.9, 4.55, 2.11], "Hf25": [3.75, 8.6, 3.21], "Hf26": [6.62, 7.55, 4.53], "Hf27": [10.22, 2.08, 1.03], "Hf28": [1.9, 0.21, 1.03], "Hf29": [3.78, 1.9, 6.77], "Hf30": [4.54, -0.04, 9.56], "Hf31": [0.54, 1.5, 5.99], "Hf32": [6.94, 7.34, 1.05], "Hf33": [6.18, 10.42, 6.59], "Hf34": [1.08, 9.06, 5.13], "Hf35": [10.05, 9.96, 1.89], "Hf36": [8.76, 1.84, 7.6], "O37": [9.69, 5.17, 2.56], "O38": [3.11, 9.21, 5.15], "O39": [9.78, 5.43, 5.28], "O40": [1.72, 8.12, 3.36], "O41": [7.88, 0.41, 6.14], "O42": [3.01, 9.28, 1.21], "O43": [3.91, 9.16, 9.28], "O44": [-0.02, 0.03, 1.91], "O45": [1.46, 3.71, 9.03], "O46": [4.67, 6.93, 7.61], "O47": [5.22, 1.12, 5.49], "O48": [6.82, 5.11, 8.75], "O49": [8.09, 9.11, 1.48], "O50": [5.84, 8.35, 2.53], "O51": [0.67, 3.43, 5.29], "O52": [7.43, 2.56, 8.99], "O53": [6.85, 9.63, 4.55], "O54": [2.89, 4.73, 4.82], "O55": [10.83, 1.2, 7.48], "O56": [6.56, 8.44, 6.69], "O57": [8.64, 3.49, 0.59], "O58": [6.64, 10.46, 8.54], "O59": [4.18, 3.32, 2.84], "O60": [8.41, 6.46, 7.53], "O61": [6.31, 1.42, 3.07], "O62": [10.65, 7.96, 8.67], "O63": [4.65, 7.15, 4.48], "O64": [10.56, 7.67, 1.81], "O65": [8.84, 0.55, 0.82], "O66": [4.28, 10.51, 7.26], "O67": [7.81, 4.04, 4.18], "O68": [8.43, 6.07, 0.42], "O69": [6.28, 10.68, 0.41], "O70": [13.85, 1.58, 2.38], "O71": [8.97, 2.56, 2.78], "O72": [8.68, 7.77, 5.19], "O73": [9.27, 3.87, 7.57], "O74": [4.69, 10.48, 3.01], "O75": [0.48, 5.53, 3.71], "O76": [0.31, 5.68, 7.47], "O77": [3.1, 5.57, 10.33], "O78": [8.67, 10.98, 3.39], "O79": [-0.68, 5.29, -0.74], "O80": [1.95, 1.55, 7.47], "O81": [4.43, 3.86, 7.11], "O82": [10.03, 2.55, 9.59], "O83": [2.17, 4.61, 1.87], "O84": [4.95, 3.51, 10.67], "O85": [4.87, 1.65, 8.45], "O86": [10.4, 9.15, 3.78], "O87": [9.76, 2.22, 5.3], "O88": [2.78, 1.97, 4.98], "O89": [3.51, 6.84, 1.9], "O90": [2.57, 6.8, 6.28], "O91": [0.65, 10.94, 4.84], "O92": [10.21, 9.42, -0.15], "O93": [1.0, 6.91, 0.3], "O94": [5.38, 7.29, 10.3], "O95": [8.98, 0.03, 8.69], "O96": [7.32, 2.83, 6.29], "O97": [11.37, 7.46, 5.24], "O98": [12.01, 2.19, 11.05], "O99": [2.2, 7.41, 8.86], "O100": [10.13, 9.39, 6.61], "O101": [0.15, 2.76, 2.81], "O102": [7.8, 8.15, 9.74], "O103": [3.03, 0.9, 10.38], "O104": [7.86, 6.76, 3.06], "O105": [1.33, 9.34, 7.2], "O106": [0.72, -0.22, 9.83], "O107": [6.39, 5.84, 5.77], "S108": [6.09, 5.48, 1.71]}}, "gap_in_hse06_ev": 5.61, "gap_in_r2scan_ev": 4.49, "levels": [{"charges": "+2/+1", "above_valence_edge_in_hse06_ev": 3.49, "below_conduction_edge_in_hse06_ev": 2.12, "above_valence_edge_in_r2scan_ev": 2.58}, {"charges": "+1/0", "above_valence_edge_in_hse06_ev": 1.2, "below_conduction_edge_in_hse06_ev": 4.41, "above_valence_edge_in_r2scan_ev": 0.42}, {"charges": "0/−1", "above_valence_edge_in_hse06_ev": 5.06, "below_conduction_edge_in_hse06_ev": 0.55, "above_valence_edge_in_r2scan_ev": 4.26, "notes_on_hse06": ["Here the spin changes on the atoms beside the S, and hardly on the S itself."]}, {"charges": "+2/0", "above_valence_edge_in_hse06_ev": 2.35, "below_conduction_edge_in_hse06_ev": 3.26, "above_valence_edge_in_r2scan_ev": 1.5}], "vertical_levels": [{"from_charge": "+1", "to_charge": "+2", "above_valence_edge_in_hse06_ev": 0.96, "below_conduction_edge_in_hse06_ev": 4.65}, {"from_charge": "+1", "to_charge": "0", "above_valence_edge_in_hse06_ev": 4.09, "below_conduction_edge_in_hse06_ev": 1.52}, {"from_charge": "−1", "to_charge": "0", "above_valence_edge_in_hse06_ev": 3.75, "below_conduction_edge_in_hse06_ev": 1.86}], "u_by_charge_in_hse06_ev": {"+1": -2.29, "0": 3.86}, "states_in_hse06": [{"charge": "+2", "unpaired_electrons": 0, "carriers": "on or beside the defect", "lowest_of_the_charges_tried_at_fermi_levels": "below 2.35 eV", "formation_energy_in_r2scan_ev": 0.63, "correction_included_in_hse06_ev": 0.43, "bonds_of_the_added_S": "O at 1.69, Hf at 2.77, Hf at 2.92 Å", "new_bonds_between_anions": ["O59–S108 at 1.69 Å"], "unpaired_electrons_tried_in_either_method": [0, 2], "starts": {"HSE06": 1, "r²SCAN": 13}, "largest_force_ev_per_angstrom": 0.039, "relaxed_positions_of_atoms_that_moved_over_0.15_angstrom": {"Hf1": [10.35, 7.17, 6.95], "Hf2": [10.43, 7.28, -0.15], "Hf3": [4.33, 5.0, 1.21], "Hf5": [4.39, 5.73, 5.84], "Hf6": [0.77, 1.74, 9.21], "Hf7": [3.17, 7.82, 10.68], "Hf8": [10.16, 6.95, 3.65], "Hf12": [1.4, 5.35, 9.31], "Hf14": [5.5, 3.78, 9.22], "Hf15": [8.76, 9.6, 5.07], "Hf18": [8.79, 4.52, 9.46], "Hf20": [6.79, 7.27, 7.94], "Hf24": [7.74, 4.28, 2.12], "Hf26": [6.57, 7.38, 4.04], "Hf29": [3.77, 2.2, 6.86], "Hf32": [6.91, 7.48, 0.75], "Hf36": [8.65, 1.88, 7.84], "O37": [9.4, 5.36, 2.68], "O39": [9.95, 5.45, 5.38], "O40": [1.75, 8.03, 3.48], "O42": [2.86, 9.34, 1.36], "O43": [3.85, 9.18, 9.46], "O45": [1.51, 3.51, 8.82], "O46": [4.92, 7.27, 7.31], "O47": [5.12, 1.16, 5.7], "O48": [6.78, 5.22, 8.56], "O50": [5.73, 8.43, 2.31], "O52": [7.37, 2.82, 9.13], "O53": [6.71, 9.45, 4.45], "O54": [2.91, 4.82, 4.65], "O56": [7.34, 8.82, 6.78], "O57": [8.96, 3.78, 0.61], "O58": [6.67, 11.04, 8.54], "O60": [8.64, 6.42, 7.54], "O61": [6.31, 1.33, 3.2], "O62": [10.84, 7.98, 8.7], "O64": [10.85, 7.58, 1.81], "O66": [4.42, 10.32, 7.44], "O67": [8.02, 4.04, 4.31], "O68": [8.57, 6.43, -0.06], "O70": [13.93, 1.71, 2.36], "O72": [8.53, 7.57, 4.62], "O74": [4.61, 10.52, 3.13], "O75": [0.51, 5.37, 3.66], "O76": [0.54, 5.64, 7.52], "O77": [3.63, 4.61, 10.08], "O79": [-0.44, 5.22, -0.76], "O81": [4.42, 4.11, 7.16], "O83": [2.31, 4.6, 1.78], "O84": [5.95, 4.13, 11.31], "O85": [4.67, 2.0, 8.68], "O87": [9.86, 2.2, 5.14], "O88": [2.88, 2.19, 4.97], "O90": [2.69, 6.7, 6.33], "O91": [0.81, 10.95, 4.8], "O92": [9.94, 9.28, -0.11], "O93": [1.37, 6.83, 0.27], "O94": [4.96, 6.79, 10.8], "O99": [2.57, 7.07, 8.91], "O100": [10.15, 9.2, 6.49], "O102": [6.99, 8.43, 9.59], "O103": [2.87, 0.87, 10.29], "O104": [7.01, 6.24, 2.39], "O106": [0.62, -0.32, 9.87], "O107": [6.55, 6.04, 5.75], "S108": [5.5, 4.03, 3.74]}}, {"charge": "+1", "unpaired_electrons": 1, "carriers": "on or beside the defect", "formation_energy_in_r2scan_ev": 3.2, "correction_included_in_hse06_ev": 0.13, "bonds_of_the_added_S": "Hf at 2.75, Hf at 2.76, Hf at 2.82 Å", "atoms_with_most_spin": [{"atom": "S108", "spin": 0.58}, {"atom": "O59", "spin": 0.29, "from_the_added_atom_angstrom": 2.3, "bonds": "Hf at 2.08, Hf at 2.10, Hf at 2.20 Å"}], "other_minima": [{"uncorrected_energy_over_this_in_hse06_ev": 0.25, "unpaired_electrons": 1}], "unpaired_electrons_tried_in_either_method": [1], "starts": {"HSE06": 2, "r²SCAN": 17}, "largest_force_ev_per_angstrom": 0.018, "relaxed_positions_of_atoms_that_moved_over_0.15_angstrom": {"Hf1": [10.37, 7.15, 6.95], "Hf2": [10.44, 7.29, -0.16], "Hf3": [4.28, 4.88, 1.31], "Hf5": [4.4, 5.74, 5.8], "Hf6": [0.79, 1.72, 9.22], "Hf7": [3.21, 7.78, 10.67], "Hf8": [10.15, 6.96, 3.65], "Hf12": [1.4, 5.35, 9.33], "Hf14": [5.47, 3.82, 9.25], "Hf15": [8.76, 9.6, 5.07], "Hf18": [8.77, 4.54, 9.46], "Hf20": [6.79, 7.27, 7.91], "Hf21": [1.98, 3.26, 3.24], "Hf24": [7.72, 4.28, 2.13], "Hf26": [6.58, 7.38, 4.02], "Hf29": [3.8, 2.2, 6.83], "Hf32": [6.91, 7.49, 0.73], "Hf33": [6.24, 10.55, 6.64], "Hf36": [8.65, 1.9, 7.86], "O37": [9.41, 5.35, 2.67], "O39": [9.95, 5.45, 5.38], "O42": [2.89, 9.31, 1.35], "O43": [3.83, 9.19, 9.45], "O45": [1.5, 3.5, 8.86], "O46": [4.91, 7.28, 7.3], "O47": [5.15, 1.19, 5.67], "O48": [6.77, 5.23, 8.57], "O50": [5.73, 8.44, 2.3], "O52": [7.37, 2.83, 9.14], "O53": [6.72, 9.45, 4.43], "O54": [2.88, 4.86, 4.57], "O56": [7.33, 8.84, 6.77], "O57": [8.95, 3.79, 0.61], "O58": [6.66, 11.06, 8.52], "O59": [4.03, 3.12, 2.43], "O60": [8.65, 6.42, 7.55], "O62": [10.86, 7.97, 8.7], "O64": [10.83, 7.62, 1.8], "O66": [4.41, 10.34, 7.43], "O67": [8.06, 4.03, 4.31], "O68": [8.59, 6.44, -0.08], "O70": [13.76, 1.52, 2.5], "O72": [8.53, 7.57, 4.63], "O76": [0.57, 5.62, 7.52], "O77": [3.64, 4.6, 10.11], "O79": [-0.44, 5.23, -0.76], "O81": [4.41, 4.12, 7.14], "O83": [2.2, 4.63, 1.72], "O84": [5.96, 4.15, 11.31], "O85": [4.67, 2.02, 8.68], "O87": [9.87, 2.2, 5.14], "O88": [2.93, 2.26, 4.96], "O92": [9.94, 9.28, -0.14], "O93": [1.37, 6.85, 0.27], "O94": [4.99, 6.82, 10.76], "O99": [2.58, 7.05, 8.9], "O100": [10.14, 9.18, 6.5], "O101": [0.06, 2.85, 2.68], "O102": [7.01, 8.44, 9.56], "O103": [2.85, 0.86, 10.3], "O104": [7.08, 6.28, 2.38], "O106": [0.61, -0.35, 9.87], "O107": [6.57, 6.09, 5.8], "S108": [5.5, 4.24, 3.77]}}, {"charge": "0", "unpaired_electrons": 0, "lowest_of_the_charges_tried_at_fermi_levels": "above 2.35 eV and below 5.06 eV", "formation_energy_in_r2scan_ev": 3.62, "bonds_of_the_added_S": "Hf at 2.45, Hf at 2.50, Hf at 2.62, Hf at 2.66 Å", "unpaired_electrons_tried_in_either_method": [0], "starts": {"HSE06": 1, "r²SCAN": 13}, "largest_force_ev_per_angstrom": 0.029, "relaxed_positions_of_atoms_that_moved_over_0.15_angstrom": {"Hf2": [10.38, 7.34, -0.16], "Hf3": [4.13, 4.82, 1.36], "Hf6": [0.89, 1.82, 9.27], "Hf10": [7.91, 4.68, 6.32], "Hf11": [7.89, 10.41, 10.07], "Hf12": [1.31, 5.53, 9.29], "Hf13": [7.72, 1.8, 4.64], "Hf14": [5.79, 3.46, 9.23], "Hf16": [10.07, 3.78, 3.97], "Hf18": [8.91, 4.47, 9.53], "Hf24": [7.56, 3.75, 2.14], "Hf26": [6.65, 7.53, 4.37], "Hf29": [3.85, 2.04, 6.78], "Hf32": [7.08, 7.53, 0.94], "Hf36": [8.86, 1.87, 7.74], "O37": [9.12, 5.11, 2.74], "O47": [5.34, 1.24, 5.48], "O48": [6.82, 5.03, 8.54], "O49": [7.98, 9.38, 1.3], "O50": [5.77, 8.52, 2.36], "O52": [7.5, 2.57, 9.2], "O54": [2.83, 4.87, 4.64], "O56": [6.63, 8.57, 6.88], "O57": [8.84, 3.63, 0.64], "O58": [6.61, 10.91, 8.52], "O59": [4.06, 3.31, 2.74], "O61": [6.33, 1.64, 3.01], "O63": [4.65, 7.34, 4.51], "O64": [10.71, 7.54, 1.84], "O66": [4.31, 10.65, 7.3], "O67": [7.7, 3.82, 4.37], "O68": [8.57, 6.36, 0.01], "O69": [6.17, 10.94, 0.41], "O71": [8.93, 2.4, 2.86], "O75": [0.32, 5.4, 3.64], "O77": [3.22, 5.42, 10.28], "O79": [-0.47, 5.23, -0.71], "O81": [4.41, 3.97, 6.94], "O84": [5.64, 3.75, 11.19], "O85": [4.65, 1.95, 8.66], "O88": [2.86, 2.11, 4.98], "O92": [10.08, 9.35, -0.1], "O93": [1.21, 6.91, 0.28], "O94": [5.34, 7.04, 10.42], "O96": [7.35, 2.73, 6.55], "O102": [7.29, 8.48, 9.68], "O103": [2.85, 0.89, 10.27], "O104": [8.08, 7.53, 2.87], "S108": [6.12, 5.68, 2.6]}}, {"charge": "−1", "unpaired_electrons": 1, "carriers": "on or beside the defect", "lowest_of_the_charges_tried_at_fermi_levels": "above 5.06 eV", "formation_energy_in_r2scan_ev": 7.88, "correction_included_in_hse06_ev": -0.01, "bonds_of_the_added_S": "Hf at 2.46, Hf at 2.48, Hf at 2.62, Hf at 2.88 Å", "atoms_with_most_spin": [{"atom": "Hf32", "spin": 0.31, "from_the_added_atom_angstrom": 2.9, "bonds": "O at 1.98, O at 2.16, O at 2.19, O at 2.19, O at 2.21, O at 2.35, S at 2.88 Å"}, {"atom": "Hf24", "spin": 0.31, "from_the_added_atom_angstrom": 2.5, "bonds": "O at 2.02, O at 2.06, O at 2.14, O at 2.25, O at 2.39, S at 2.46 Å"}], "unpaired_electrons_tried_in_either_method": [1], "starts": {"HSE06": 1, "r²SCAN": 14}, "largest_force_ev_per_angstrom": 0.046, "relaxed_positions_of_atoms_that_moved_over_0.15_angstrom": {"Hf2": [10.42, 7.33, -0.17], "Hf3": [4.17, 4.84, 1.41], "Hf12": [1.33, 5.47, 9.31], "Hf14": [5.73, 3.5, 9.23], "Hf18": [8.88, 4.54, 9.48], "Hf20": [6.66, 7.15, 8.2], "Hf24": [7.62, 4.07, 2.09], "Hf29": [3.77, 2.16, 6.85], "O37": [9.23, 5.21, 2.67], "O38": [3.04, 9.36, 5.17], "O43": [3.96, 9.06, 9.45], "O45": [1.57, 3.58, 8.91], "O47": [5.13, 1.2, 5.64], "O49": [8.0, 9.28, 1.33], "O52": [7.45, 2.6, 9.15], "O54": [2.89, 4.84, 4.71], "O56": [6.77, 8.59, 6.79], "O57": [8.89, 3.69, 0.56], "O58": [6.63, 10.89, 8.53], "O59": [4.04, 3.21, 2.72], "O60": [8.55, 6.41, 7.66], "O63": [4.67, 7.47, 4.69], "O64": [10.72, 7.6, 1.84], "O66": [4.34, 10.38, 7.41], "O67": [7.83, 3.89, 4.32], "O68": [8.64, 6.43, -0.12], "O69": [6.19, 10.88, 0.42], "O70": [13.74, 1.51, 2.49], "O75": [0.34, 5.43, 3.66], "O77": [3.17, 5.32, 10.33], "O79": [-0.43, 5.21, -0.71], "O81": [4.42, 4.04, 7.08], "O84": [5.65, 3.81, 11.2], "O85": [4.66, 1.9, 8.65], "O88": [2.78, 2.11, 5.02], "O92": [10.05, 9.33, -0.16], "O93": [1.25, 6.89, 0.31], "O94": [5.17, 6.83, 10.83], "O96": [7.36, 2.74, 6.44], "O99": [2.33, 7.27, 8.87], "O102": [7.08, 8.41, 9.69], "O104": [8.05, 7.45, 2.97], "O107": [6.48, 5.99, 5.91], "S108": [5.9, 5.56, 3.03]}}]}